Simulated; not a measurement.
{"formula": "CuAu2ZnAl", "space_group": "P2_1/m", "property": "optical response and colour of a metal", "method": {"name": "r²SCAN", "program": "dft", "known_error": "In our tests on 21 metals, its reflectance near 633 nm missed the measured one by 4 percentage points in the median, but by 19 to 28 in copper, TiN and AuAl₂, and in an earlier test by 38 in VN."}, "notes": ["The spectrum is that of independent particles, without local fields or spin–orbit coupling. The free electrons' damping isn't calculated, but taken as 0.1 eV. The transitions between bands are smeared by 0.1 eV, and their lifetimes, which would smooth peaks and dips, are left out.", "A reflectance is a flat surface's at normal incidence, and the colour is that of its mirror reflection in daylight. They and ε are means over polarisations. The film is free-standing and has that mean ε, and the sunlight is AM1.5G. The sphere is far smaller than the wavelength, and a value for a range is a mean over photon energy.", "r²SCAN puts the filled d bands of Cu and Au too high, so any transitions from them begin too low, in a true metal by some tenths of an eV.", "The lowest plasmon is taken as the first energy at which ε₁ rises through zero with an ε₂ under 2, or under 5 if that zero is sharp."], "values": {"unscreened_plasma_energy_of_free_electrons_eV": 6.21, "least_unscreened_plasma_energy_over_polarisations_eV": 5.12, "polarisation_of_plasmon_and_onset": "in the direction in which the crystal conducts best", "lowest_plasmon_eV": null, "interband_onset_eV": null, "reflectance_percent": {"450 nm": 66, "550 nm": 66, "633 nm": 70, "650 nm": 71}, "permittivity_at_633_nm": {"ε1": -14, "ε2": 20}, "interband_ε2": {"0.5 eV": 76, "0.75 eV": 57, "1 eV": 50, "1.25 eV": 37, "1.5 eV": 28, "2 eV": 19, "3 eV": 9.6, "5 eV": 5.0}, "plasmonic_quality_−ε1/ε2_at_633_nm": 0.74, "colour_CIELAB": {"L*": 85, "a*": 2, "b*": 1, "C*": 2}, "sunlight_absorbed_by_an_opaque_piece_percent": 28, "daylight_through_a_10_nm_film_percent": 22, "width_of_hyperbolic_range_eV": 0.0, "absorption_of_a_small_sphere_in_water_um2_per_um3": {"400 to 700 nm": 15, "700 to 1350 nm": 3.2}, "mean_interband_ε2_from_800_to_2500_nm": 48}, "structure": {"cell": {"a": 6.244, "b": 3.865, "c": 6.285, "beta": 90.92}, "sites": [["Cu", "2e", 0.1566, 0.25, 0.0656], ["Au", "2e", 0.5286, 0.25, 0.8058], ["Au", "2e", 0.9772, 0.25, 0.666], ["Zn", "2e", 0.7645, 0.25, 0.1799], ["Al", "2e", 0.3268, 0.25, 0.44]], "relaxed_in": "r²SCAN", "starting_structure": "a calculated one from the Alexandria database"}, "ground_state": {"method": "r²SCAN", "program": "dft", "energy_above_hull_meV_per_atom": 31, "magnetic_order": "none"}, "notes_on_the_results": {"notes": ["The free electrons' plasma energy is 6.21 eV (6.8 nearly perpendicular to the bc plane, 6.6 along b and 5.1 at 4° from c). The plasmon is given for light polarised in the direction in which the crystal conducts best. That polarisation's ε₁ first rises through zero at 11.24 eV, but with an ε₂ of 2.1 that is too damped to count as a plasmon. With such a loss a zero counts only if its width is under a fifth of its energy, and this one's width is more than that energy. That polarisation has no plasmon up to 21 eV.", "For light polarised in the direction in which the crystal conducts best, the ε₂ of the transitions between bands is already over 1 at 0.3 eV, the lowest energy that is looked at, so no onset is given.", "At 633 nm, depending on the polarisation, the reflectance runs from 68 to 72%, a contrast of 4 points.", "The absorption of a small sphere of it in water has no strong, clear peak between 0.5 and 5 eV, but rises to 104 μm² per μm³ by 5 eV. The sphere's plasmon needs ε₁ near −3.5 and a small ε₂."]}, "run_times": {"this_property": ["r²SCAN single point with independent-particle optics (10 atoms, 400 k-points, 200-point k-mesh for the optics, 121 bands, k·p interpolation between the k-points): 1.9 min on 4 vCPUs (AMD EPYC)."]}}